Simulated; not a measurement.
{"formula": "Cs3Pr2DyS6", "space_group": "C2/m", "property": "orbital make-up of the electronic states", "method": {"name": "r²SCAN+rVV10, with Löwdin's projections of the states", "program": "our DFT code", "known_error": "In our tests on 61 crystals, our DFT code and VASP agreed within 0.05 eV on a centre and 1 point on a share nine times in ten, but another choice of orbitals often changes a share by 10 to 60% of itself, and typically moves a centre by 0.1 eV, or by 0.3 for an early metal's d and 0.7 for a metal's p."}, "notes": ["Our DFT code projects the states on free atoms' orbitals, made orthogonal by Löwdin's method, and our own script averages over energy, so counts and shares are approximate.", "A shell's centre is the mean energy of the middle 80% of its filled states, over all its element's atoms, and its marks are the means around their 10% and 90% points. Its count includes its share of the bonds, so a formally empty shell has one too.", "Energies are from the valence-band top, and states are counted down to −17 eV. A shell may have gaps between its marks, so its centre is a mean and needn't be a level. Weight in a distant band can pull a mark far out, and the centre too.", "The shares of the highest filled and the lowest empty state are means over any states that are degenerate with them. Those within 0.3 eV can differ, since a flatter band nearby can outweigh that state.", "The rest of the states lies in shells that aren't named, such as most elements' outer s, or in no orbital, as between the atoms. Most metals' empty p shells aren't projected on, so their neighbours' counts and shares take in part of that weight.", "The empty d shell of Cs isn't projected on, so the other atoms' shares take in part of that weight.", "The d shells of Pr and Dy are wide enough to take in part of the neighbours' states, so their weight in the filled states can be too high.", "These states are calculated without spin–orbit coupling, which would split Cs 5p.", "The remaining notes are on the crystal's structure and ground state.", "Pr and Dy are calculated as trivalent, with their 4f electrons held in the core, so those moments and levels are left out. Their PAW files are pslibrary's, regenerated with an added f projector that was set by agreement with VASP.", "The gap in r²SCAN+rVV10 is usually too narrow, but the 4f levels that are left out, above all Pr's and Tb's, can really lie inside a wide gap, and make the real one narrower still."], "structure": {"cell": {"a": 7.24, "b": 12.54, "c": 8.405, "beta": 106.68}, "sites": [["Cs", "2a", 0, 0, 0], ["Cs", "4g", 0, 0.3314, 0], ["Pr", "4h", 0, 0.1666, 0.5], ["Dy", "2d", 0, 0.5, 0.5], ["S", "4i", 0.2404, 0, 0.688], ["S", "8j", 0.2236, 0.3388, 0.6872]], "relaxed_in": "r²SCAN+rVV10", "starting_structure": "a calculated one from the Alexandria database"}, "values": {"filled_shells": {"Cs 5p": {"electrons_per_atom": 6.0, "centre_eV": -7.82, "lower_mark_eV": -8.3, "upper_mark_eV": -7.6}, "Pr 5d": {"electrons_per_atom": 1.8, "centre_eV": null, "lower_mark_eV": null, "upper_mark_eV": -0.9}, "Dy 5d": {"electrons_per_atom": 1.7, "centre_eV": null, "lower_mark_eV": null, "upper_mark_eV": -1.0}, "S 3p": {"electrons_per_atom": 4.9, "centre_eV": -1.21, "lower_mark_eV": -2.2, "upper_mark_eV": -0.4}}, "shares_within_0.3_eV_of_the_valence_band_top_percent": {"S 3p": 94, "Pr 5d": 1, "the rest": 4}, "shares_within_0.3_eV_of_the_conduction_band_bottom_percent": {"Pr 5d": 49, "Dy 5d": 15, "S 3p": 7, "the rest": 29}, "shares_of_the_highest_filled_state_percent": {"S 3p": 98, "the rest": 2}, "shares_of_the_lowest_empty_state_percent": {"Pr 5d": 48, "Dy 5d": 16, "S 3p": 5, "the rest": 31}}, "ground_state": {"method": "r²SCAN+rVV10", "program": "our DFT code", "energy_above_hull_meV_per_atom": 7, "magnetic_order_without_4f_moments": "none"}, "notes_on_the_results": {"notes": ["Part of Pr 5d lies far down, among the s bands, which pull its lower mark down to −10.6 eV, and can pull its centre too, which comes out at −2.46 eV, so neither is given as a value.", "Part of Dy 5d lies far down, among the s bands, which pull its lower mark down to −10.9 eV, and can pull its centre too, which comes out at −2.58 eV, so neither is given as a value.", "The highest energy at which Cs 5p holds most of the states is −7.42 eV, and the next band begins 4.65 eV above that."]}, "run_times": {"this_property": ["Our DFT code, r²SCAN+rVV10 single point with density of states (12 atoms, 48 k-points, 567-point k-mesh for the density of states): 19 s on 16 vCPUs (AMD EPYC)."]}}